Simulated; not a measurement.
{"formula": "BaSr2(AsO4)2", "space_group": "R-3m", "property": "point defect", "of": {"defect": "O vacancy", "site": ["O", "18h", 0.1629, 0.8371, 0.5625]}, "method": {"name": "r²SCAN supercell at one k-point, searched from several starting structures in PBEsol, corrected for its size, and set against HSE06's band edges", "program": "VASP 6.6.1, with our DFT code for the band edges and the permittivity, and pydefect 0.10.1 for the correction", "known_error": "Seven anion vacancies' levels were 0.6 eV from measured ones on average; formation energies were 0.5 eV off for Schottky and Frenkel pairs, nearly all in halides, and a like calculation of neutral oxygen vacancies was 0.8 eV off."}, "notes": ["The remaining notes are on the crystal's structure and ground state.", "The gap in r²SCAN is typically 20 to 30% too narrow, by our tests."], "caution": "Some of these results are doubtful; see the notes after them.", "values": {"host_band_gap_eV": 6.1, "stable_charges": [2, 0], "further_charges_may_be_stable": true, "transition_levels": [{"charges": "+2/0", "above_valence_band_eV": 2.42, "below_conduction_band_eV": 3.68}], "formation_energy_with_fermi_level_at_valence_band_top_eV": {"+2": -4.77, "+1": -2.04, "0": 0.07}, "formation_energy_with_fermi_level_in_mid_gap_eV": 0.07, "growth_for_these_energies": {"favours_the_defect": "most", "chemical_potentials_from_elements_at_0_K_eV": {"O": -2.91}, "in_equilibrium_with": ["the phases into which the crystal would decompose, in its place", "solid Ba₃(AsO₄)₂ from the Materials Project", "solid Ba₃As₂O₆ (structure by analogy)"]}, "opposite_growth": {"chemical_potentials_from_elements_at_0_K_eV": {"O": -1.1}, "in_equilibrium_with": ["the phases into which the crystal would decompose, in its place", "O₂ gas at 1000 K and 1 bar"], "adds_to_formation_energy_eV": 1.81}, "capture_of_a_carrier": {"charge_before": 2, "captures": "electron", "zero_phonon_line_eV": 3.37, "relaxation_energy_eV": 2.84, "mean_phonon_energy_meV": 27, "huang_rhys_factor": 106.4, "classical_barrier_to_nonradiative_capture_eV": 0.02, "emission_peak_if_radiative_eV": null, "emission_width_at_300_K_eV": null}}, "structure": {"cell": {"a": 5.638, "c": 20.449}, "sites": [["Ba", "3a", 0, 0, 0], ["Sr", "6c", 0, 0, 0.2048], ["As", "6c", 0, 0, 0.4092], ["O", "6c", 0, 0, 0.3265], ["O", "18h", 0.1629, 0.8371, 0.5625]], "relaxed_in": "r²SCAN", "starting_structure": "a calculated one, made by putting other elements into a structure from the Materials Project or the Crystallography Open Database and relaxing it with the learned potential PET-OMat"}, "ground_state": {"method": "r²SCAN", "program": "our DFT code", "energy_above_hull_meV_per_atom": 10, "magnetic_order": "none"}, "notes_on_the_results": {"notes": ["The perfect crystal gains by a distortion that a defect or a carrier set off in another calculation, so it is probably unstable at 0 K, and these numbers are for the undistorted form.", "Charges from +2 to 0 were calculated, in a supercell of 78 atoms whose images lie 11.0 Å apart. There, at one mean-value k-point, away from Γ, VASP relaxed six defect structures with PBEsol, and then, with r²SCAN, the best at each charge that the defect held. A relaxation stops, often at its first step in the second functional, once it is predicted to gain under 4 meV more in the first or 8 meV in the second, and that gain is counted. One that runs out of steps may have up to 50 meV left. The size correction (after Kumagai and Oba) uses a static permittivity of 9 to 21 by axis. Of two sites it is on the one that is lowest at a charge of +2, by 0.73 eV in PBEsol. Its other charges were started only there, and on another site its levels may differ.", "Aligned by the mean electrostatic potential, HSE06's valence-band top lies 0.83 eV below r²SCAN's, and its conduction-band bottom 0.32 eV above r²SCAN's, whose gap is 4.95 eV with the supercell's settings. Unless it is said below, a deep level stays put while those edges move, so its depth changes by that edge's shift.", "The level (+2/0) takes more than one electron at once (negative U), and there the charge +1 lies 0.31 eV higher.", "At a charge of +2, its nearest As (at first 1.69 Å away) moves about 0.85 Å outwards. At a charge of 0, its nearest As (at first 1.69 Å away) moves about 0.15 Å inwards.", "These energies put the crystal 10 meV per atom above its competing phases of other formulas, which is within the functional's error, so it is taken as level with them, which narrows the chemical potentials' range or fixes them.", "At a charge of +2 the defect can capture an electron from the conduction-band bottom, which frees 3.37 eV. The atoms then move, by 11.8 amu^½ Å in mass-weighted distance, and give 2.84 eV to phonons, so the emission peaks at 0.53 eV. Of that relaxation, 0.34 eV is the correction for the cell's size, mostly for the ions' polarisation beyond it. The motion and its forces are only those within the cell. By the forces that set off that motion, the phonons' mean energy is 27 meV, and so the Huang–Rhys factor is 106. That makes the band 0.65 eV wide at half its height in the cold, and 0.94 eV at 300 K. The two states' parabolas cross 0.02 eV up, which is the classical barrier to capture without light. Any error in HSE06's gap passes into these energies. This capture is at the level (+2/+1), 2.73 eV above the valence-band top and 3.37 eV below the conduction-band bottom. That isn't among the levels above, since the state at a charge of +1 misses being stable by 0.31 eV where it comes nearest. In that state, with one unpaired electron and 93% of the atoms' spin on three O and one As, its nearest As (at first 1.69 Å away) moves about 0.05 Å outwards. Stiff modes rule the phonons' mean energy, so the Huang–Rhys factor is a lower bound. By these energies so much of what the capture frees goes to phonons that it would hardly give light, so its peak and width are only for information. In our tests in GaN, this method's emission peaks were 0.15 to 0.9 eV too low.", "No run was made at a negative charge, since the search stops where PBEsol shows no level of the defect's own for more electrons, so such a state isn't ruled out.", "O₂ is taken as no richer than at 1000 K and 1 bar, and all else is at 0 K. With the Fermi level less than 2.39 eV above the valence-band top its energy is below zero, so it would form until it had pushed the Fermi level back.", "HSE06 often makes so wide a gap too narrow, by a few tenths of an eV or, in the widest, by over 2 eV, so levels may lie further from one edge or both than is given, and one just inside the true gap may be missed. The edges' error also passes into the formation energies of charged states, and of those with a shallow or localised carrier."]}, "run_times": {"this_property": ["Our DFT code, r²SCAN single point (13 atoms, 4×4×4 k-mesh): 7 s on 4 vCPUs (Intel Xeon).", "Our DFT code, HSE06 single point with band energies (13 atoms, 36 k-points, bands at 3 k-points): 36 s on 16 vCPUs (AMD EPYC).", "Our DFT code, r²SCAN single point with band energies (13 atoms, 108 k-points, bands at 4 k-points): 9 s on 4 vCPUs (Intel Xeon).", "Our DFT code, r²SCAN DFPT Γ-point phonons, permittivity and Born charges with their ground state (13 atoms, 4×4×4 k-mesh, further k-points of its own for the field's response): 21 s on 16 vCPUs (AMD EPYC).", "pydefect, finite-size charge corrections, 9 runs: 2 to 5 s each on 4 vCPUs, summing to 23 s.", "Its runs, timed or not, include those on the perfect crystal, and any on an element, but not those behind its hull of competing phases."]}}